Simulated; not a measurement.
{"formula": "CaZnMnF6", "space_group": "P-31c", "property": "effective masses", "method": {"name": "r²SCAN+U without spin–orbit coupling or phonons, as the bare bands' conductivity masses, averaged over each edge's carriers at 300 K", "program": "The DFT code and BoltzTraP2 26.3.1"}, "notes": ["A carrier's mass is the harmonic mean over directions.", "The distance to the next band is the least at one k-point, among the states within 0.1 eV of the edge.", "The moments are held in their order, which a real crystal may have lost at 300 K. Another order, even of nearly the same energy, can halve or double a heavy mass.", "Values are capped at 50 mₑ. A heavier mass is only rough, and the interpolation's noise can make it far too light.", "These masses can depend strongly on the U, and with the same U two codes differed by a quarter in one of our tests. Real carriers in such a crystal may hop as small polarons, which are left out.", "The remaining notes are on the crystal's structure and ground state.", "In our tests on five chlorides and bromides, the gap in r²SCAN with a U was up to 1.5 eV too narrow. We have tested no fluoride, whose gap may be several eV too narrow.", "r²SCAN+U can choose the wrong magnetic order, or give one to a crystal that really has none."], "caution": "Some of these results are doubtful; see the notes after them.", "values": {"electron_mass_mₑ": 0.54, "electron_masses_by_direction_mₑ": {"in the ab plane": 0.53, "along c": 0.57}, "electron_density_of_states_mass_mₑ": 0.54, "effective_density_of_conduction_states_at_300_K_per_cm3": 9.9e+18, "conduction_bottom_at": "Γ", "distance_to_the_next_conduction_band_of_its_spin_eV": 1.71, "hole_mass_mₑ": 31, "hole_masses_by_direction_mₑ": {"in the ab plane": 22, "along c": "over 50"}, "hole_density_of_states_mass_mₑ": 31, "effective_density_of_valence_states_at_300_K_per_cm3": 4.4e+21, "valence_top_at": "L", "distance_to_the_next_valence_band_of_its_spin_eV": 0.0}, "structure": {"cell": {"a": 5.481, "c": 9.006}, "sites": [["Ca", "2c", "1/3", "2/3", 0.25], ["Zn", "2d", "2/3", "1/3", 0.25], ["Mn", "2b", 0, 0, 0], ["F", "12i", 0.0309, 0.3449, 0.6276]], "relaxed_in": "r²SCAN+U (U = 1.7 eV on Mn)", "starting_structure": "a calculated one from the Alexandria database"}, "ground_state": {"method": "r²SCAN+U", "program": "dft", "energy_above_hull_meV_per_atom": 65, "magnetic_order": "antiferromagnetic"}, "notes_on_the_results": {"notes": ["Holes, whose edge lies at L: 21.5 mₑ in the ab plane and 310 along c, with a harmonic mean of 31.1. Their density-of-states mass, with all bands and valleys, is 31.4 mₑ. At the edge's own wavevector, the next band of its spin lies 0.18 eV lower. Among the states within 0.1 eV of the edge, that vertical distance falls to zero."], "on_the_method": {"known_error": "We have no test on magnets or on bands as narrow as its holes', whose masses depend strongly on the functional and the U, and whose real carriers often hop as small polarons."}}, "run_times": {"this_property": ["r²SCAN+U single point with band energies, 5 runs (18 atoms, 196 k-points, spin-polarised): from 18 s (bands at 60 k-points) to 60 s (bands at 320 k-points) on 16 vCPUs (AMD EPYC), summing to 2.7 min.", "BoltzTraP2, band interpolation and Boltzmann transport (18 atoms, 6 bands, 161 irreducible k-points): 9 s on 4 vCPUs (AMD EPYC).", "Together these used 44 vCPU-minutes."]}}